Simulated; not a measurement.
{"formula": "Na2Mg2FeH8", "space_group": "Pbam", "property": "Mössbauer parameters", "of": {"nucleus": "57Fe"}, "method": {"name": "r²SCAN", "program": "dft", "known_error": "In our tests its isomer shifts missed 37 measured ones by 0.07 mm/s on average, and its splittings were typically a quarter off, but far more in FeSi, FeP and FeSe and where d orbitals are nearly degenerate."}, "notes": ["The parameters are for atoms at rest. Velocities are for the γ ray of 14.41 keV. The splitting has the sign of eQVzz, for the excited level's tabulated quadrupole moment Q of +160 mb (Stone, IAEA, INDC(NDS)-0833, 2021).", "The isomer shift is against α-iron, at room temperature, from the density at the nucleus by a straight line that is fitted to the measured shifts of 37 sites.", "The remaining notes are on the crystal's structure and ground state.", "The gap in r²SCAN is typically 20 to 30% too narrow, by our tests."], "structure": {"cell": {"a": 5.243, "b": 10.894, "c": 4.435}, "sites": [["Na", "4g", 0.0007, 0.3598, 0], ["Mg", "4h", 0.0371, 0.129, 0.5], ["Fe", "2a", 0, 0, 0], ["H", "4g", 0.0336, 0.1454, 0], ["H", "4h", 0.1449, 0.7191, 0.5], ["H", "8i", 0.216, 0.9882, 0.2436]], "relaxed_in": "r²SCAN", "starting_structure": "a calculated one from the Materials Cloud three-dimensional crystals database, as copied in the data set Massive Atomic Diversity"}, "values": {"sites": {"Fe": {"isomer_shift_mm_per_s": 0.03, "quadrupole_splitting_mm_per_s": 0.51, "Vzz_1e21_V_per_m2": 2.98, "asymmetry": 0.39, "Vzz_axis": "along b (towards a neighbouring H)"}}}, "ground_state": {"method": "r²SCAN", "program": "dft", "energy_above_hull_meV_per_atom": 0, "magnetic_order": "none"}, "notes_on_the_results": {"notes": ["By Löwdin's projections, Fe's d orbitals hold 7.30 electrons, and dxy + dx²−y² − (dxz + dyz)/2 − dz² is +0.03, with z along the axis of Vzz. These counts move charge from anions to cations, so they compare only between sites with like neighbours, and to about 0.03 electron. A positive imbalance makes Vzz more positive, but uneven p orbitals, which aren't counted, often outweigh it."]}, "run_times": {"this_property": ["r²SCAN single point with electric field gradients (26 atoms, 168 k-points): 5 s on 16 vCPUs (AMD EPYC).", "r²SCAN single point (26 atoms, 168 k-points): 13 s on 16 vCPUs (AMD EPYC).", "Together these used 4.8 vCPU-minutes."]}}